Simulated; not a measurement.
{"material": "amorphous Si₀.₅Y₀.₅O₁.₅N₀.₁₇ on 4H-SiC", "family": "amorphous insulators on GaN and silicon carbide", "design": {"channel": "4H-SiC", "host": "Si", "guest": "Y", "share": 0.5, "nitrogen": 0.1}, "what": "one periodic stack of amorphous Si₀.₅Y₀.₅O₁.₅N₀.₁₇ and 4H-SiC(0001), with two interfaces", "formula": "Y19C120H24N7O68Si139", "method": "Quenched from the melt with the learned potential PET-MAD, and partly relaxed in r²SCAN with the channel's inner planes held. The barriers use this stack's line-up, HSE06 edges for the channel, and dielectric-dependent PBE0 edges for the vibrating glass. The channel is two mirrored halves, whose backs are capped with hydrogen and face each other across a gap.", "check_against_measurements": {"summary": "Barriers for holes were compared with 18 photoemission values from three groups, mostly of simple oxides on GaN. A change of insulator within one group's values was 0.63 eV off, against 1.03 eV for predicting no change, but among the metal oxides alone it was hardly better than predicting no change. Barriers for electrons failed the same check (1.6 eV off, no better than no change), and oxynitrides, the interface's own dipole and the other properties are unchecked.", "properties": {"barrier for holes": {"bar": "missed, with an error in a change of 0.63 eV, where 0.5 was allowed and predicting no change gives 1.03", "least_change_taken_as_resolved": "0.65 eV"}}, "failed": {"barrier for electrons": "an error in a change of 1.63 eV, against a bar of 0.50 and 1.60 for predicting no change"}}, "known_limit": "Against 12 measured cases on GaN and SiC, ten of this method's conduction edges were within about 0.8 eV, as often high as low. MgO's was about 3 eV too low, and that of an oxide of Al and Ti 1.5 eV too high. So a change in the barrier for electrons between insulators was no better than predicting none.", "caveats": ["By our own rule, a cell is partly crystallised if its cations' strongest Bragg peak is over half a perfect crystal's. Glassy ones have 0.15 to 0.4 of it, and some lie between.", "The hybrid's gaps of these glasses can miss those of real films by about 2 eV either way. Silica's is 9.9 eV against a measured 8.9 (Afanas'ev and Stesmans, 2000), and MgO's barriers on GaN are 2.3 eV for holes and 0.1 for electrons, against a measured 1.2 and 2.8 (Supardan and colleagues, 2019)."], "against_photoemission": "This very pair wasn't compared. In the check's SiO₂ on 4H-SiC, the insulator's conduction edge over the channel's valence edge is 0.13 eV above one group's measured value, and the barrier for holes is 0.88 eV above one group's measured value. Nitrogen moves the valence edge, and this design may miss by another amount.", "quench_ps": 13.8, "partly_crystallised": false, "strongest_bragg_peak_of_the_cations": 0.183, "barriers_ev": {"electrons": 1.736, "holes": 1.631}, "r2scan_gap_at_one_k_point_ev": 1.882, "largest_force_left_ev_angstrom": 0.075, "structure_from_learned_potential": {"lattice_angstrom": [[9.228, 5.328, 0.0], [-9.228, 5.328, 0.0], [0.0, 0.0, 45.672]], "sites_fractional": [["Si", 0.9979, 0.5015, 0.6021], ["Si", 0.1635, 0.832, 0.604], ["Si", 0.005, 0.0057, 0.6015], ["Si", 0.1679, 0.3366, 0.5997], ["Si", 0.3411, 0.6714, 0.6011], ["Si", 0.3354, 0.1682, 0.6008], ["Si", 0.4979, 0.4959, 0.6024], ["Si", 0.6771, 0.8344, 0.6], ["Si", 0.5003, 0.0012, 0.5926], ["Si", 0.6687, 0.3384, 0.598], ["Si", 0.8323, 0.6647, 0.5984], ["Si", 0.8347, 0.1673, 0.6003], ["C", 0.1703, 0.6687, 0.5887], ["C", 0.3308, 0.9975, 0.5872], ["C", 0.1707, 0.1703, 0.5864], ["C", 0.336, 0.5038, 0.5867], ["C", 0.5071, 0.8364, 0.5868], ["C", 0.5005, 0.3329, 0.586], ["C", 0.6642, 0.6639, 0.5862], ["C", 0.8373, 0.003, 0.5864], ["C", 0.6676, 0.1687, 0.5863], ["C", 0.8355, 0.5001, 0.5845], ["C", 0.0018, 0.8354, 0.5874], ["C", 0.9997, 0.3349, 0.5872], ["Si", 0.1665, 0.6665, 0.5461], ["Si", 0.3316, 0.9991, 0.5447], ["Si", 0.1673, 0.1675, 0.5452], ["Si", 0.3337, 0.5006, 0.5453], ["Si", 0.501, 0.8329, 0.5443], ["Si", 0.4997, 0.3341, 0.545], ["Si", 0.6658, 0.6656, 0.5451], ["Si", 0.8348, 0.0006, 0.5451], ["Si", 0.6674, 0.1676, 0.544], ["Si", 0.834, 0.5003, 0.5443], ["Si", 0.0006, 0.8337, 0.5456], ["Si", 0.0002, 0.3338, 0.5454], ["C", 0.1667, 0.5, 0.5312], ["C", 0.3333, 0.8333, 0.5312], ["C", 0.1667, 1.0, 0.5312], ["C", 0.3333, 0.3333, 0.5312], ["C", 0.5, 0.6667, 0.5312], ["C", 0.5, 0.1667, 0.5312], ["C", 0.6667, 0.5, 0.5312], ["C", 0.8333, 0.8333, 0.5312], ["C", 0.6667, 1.0, 0.5312], ["C", 0.8333, 0.3333, 0.5312], ["C", 0.0, 0.6667, 0.5312], ["C", 0.0, 0.1667, 0.5312], ["Si", 0.1667, 0.5, 0.4898], ["Si", 0.3333, 0.8333, 0.4898], ["Si", 0.1667, 1.0, 0.4898], ["Si", 0.3333, 0.3333, 0.4898], ["Si", 0.5, 0.6667, 0.4898], ["Si", 0.5, 0.1667, 0.4898], ["Si", 0.6667, 0.5, 0.4898], ["Si", 0.8333, 0.8333, 0.4898], ["Si", 0.6667, 1.0, 0.4898], ["Si", 0.8333, 0.3333, 0.4898], ["Si", 0.0, 0.6667, 0.4898], ["Si", 0.0, 0.1667, 0.4898], ["C", 0.1667, 0.6667, 0.476], ["C", 0.3333, 0.0, 0.476], ["C", 0.1667, 0.1667, 0.476], ["C", 0.3333, 0.5, 0.476], ["C", 0.5, 0.8333, 0.476], ["C", 0.5, 0.3333, 0.476], ["C", 0.6667, 0.6667, 0.476], ["C", 0.8333, 0.0, 0.476], ["C", 0.6667, 0.1667, 0.476], ["C", 0.8333, 0.5, 0.476], ["C", 0.0, 0.8333, 0.476], ["C", 0.0, 0.3333, 0.476], ["Si", 0.1667, 0.6667, 0.4346], ["Si", 0.3333, 0.0, 0.4346], ["Si", 0.1667, 0.1667, 0.4346], ["Si", 0.3333, 0.5, 0.4346], ["Si", 0.5, 0.8333, 0.4346], ["Si", 0.5, 0.3333, 0.4346], ["Si", 0.6667, 0.6667, 0.4346], ["Si", 0.8333, 0.0, 0.4346], ["Si", 0.6667, 0.1667, 0.4346], ["Si", 0.8333, 0.5, 0.4346], ["Si", 0.0, 0.8333, 0.4346], ["Si", 0.0, 0.3333, 0.4346], ["C", 1.0, 0.5, 0.421], ["C", 0.1667, 0.8333, 0.421], ["C", 0.0, 0.0, 0.421], ["C", 0.1667, 0.3333, 0.421], ["C", 0.3333, 0.6667, 0.421], ["C", 0.3333, 0.1667, 0.421], ["C", 0.5, 0.5, 0.421], ["C", 0.6667, 0.8333, 0.421], ["C", 0.5, 1.0, 0.421], ["C", 0.6667, 0.3333, 0.421], ["C", 0.8333, 0.6667, 0.421], ["C", 0.8333, 0.1667, 0.421], ["Si", 1.0, 0.5, 0.3795], ["Si", 0.1667, 0.8333, 0.3795], ["Si", 0.0, 0.0, 0.3795], ["Si", 0.1667, 0.3333, 0.3795], ["Si", 0.3333, 0.6667, 0.3795], ["Si", 0.3333, 0.1667, 0.3795], ["Si", 0.5, 0.5, 0.3795], ["Si", 0.6667, 0.8333, 0.3795], ["Si", 0.5, 1.0, 0.3795], ["Si", 0.6667, 0.3333, 0.3795], ["Si", 0.8333, 0.6667, 0.3795], ["Si", 0.8333, 0.1667, 0.3795], ["C", 0.1667, 0.6667, 0.3657], ["C", 0.3333, 0.0, 0.3657], ["C", 0.1667, 0.1667, 0.3657], ["C", 0.3333, 0.5, 0.3657], ["C", 0.5, 0.8333, 0.3657], ["C", 0.5, 0.3333, 0.3657], ["C", 0.6667, 0.6667, 0.3657], ["C", 0.8333, 0.0, 0.3657], ["C", 0.6667, 0.1667, 0.3657], ["C", 0.8333, 0.5, 0.3657], ["C", 0.0, 0.8333, 0.3657], ["C", 0.0, 0.3333, 0.3657], ["H", 0.1667, 0.6667, 0.3423], ["H", 0.3333, 0.0, 0.3423], ["H", 0.1667, 0.1667, 0.3423], ["H", 0.3333, 0.5, 0.3423], ["H", 0.5, 0.8333, 0.3423], ["H", 0.5, 0.3333, 0.3423], ["H", 0.6667, 0.6667, 0.3423], ["H", 0.8333, 0.0, 0.3423], ["H", 0.6667, 0.1667, 0.3423], ["H", 0.8333, 0.5, 0.3423], ["H", 0.0, 0.8333, 0.3423], ["H", 0.0, 0.3333, 0.3423], ["Si", 0.9999, 0.5018, 0.9995], ["Si", 0.166, 0.8393, 0.9986], ["Si", 0.9951, 0.9987, 0.9993], ["Si", 0.1588, 0.3345, 0.9985], ["Si", 0.3324, 0.6717, 0.9999], ["Si", 0.3358, 0.1705, 0.0007], ["Si", 0.4959, 0.5012, 0.0015], ["Si", 0.6657, 0.8341, 1.0], ["Si", 0.4969, 0.0013, 0.9994], ["Si", 0.6632, 0.3385, 0.0008], ["Si", 0.832, 0.6701, 0.0003], ["Si", 0.8232, 0.1651, 0.9992], ["C", 0.165, 0.6701, 0.0129], ["C", 0.3319, 0.003, 0.014], ["C", 0.1644, 0.1685, 0.0113], ["C", 0.3275, 0.5007, 0.0129], ["C", 0.5001, 0.8353, 0.0134], ["C", 0.4975, 0.336, 0.0154], ["C", 0.664, 0.6672, 0.0141], ["C", 0.8309, 0.0025, 0.0135], ["C", 0.6625, 0.17, 0.0136], ["C", 0.8338, 0.5033, 0.0128], ["C", 0.9985, 0.8356, 0.0139], ["C", 0.9939, 0.3321, 0.0132], ["Si", 0.1663, 0.6675, 0.0547], ["Si", 0.3331, 0.0005, 0.055], ["Si", 0.1661, 0.1668, 0.0544], ["Si", 0.3319, 0.5, 0.0549], ["Si", 0.5002, 0.8336, 0.0549], ["Si", 0.4996, 0.3333, 0.0559], ["Si", 0.6663, 0.6669, 0.0553], ["Si", 0.8329, 0.0005, 0.0549], ["Si", 0.6659, 0.1672, 0.055], ["Si", 0.8338, 0.5008, 0.0549], ["Si", 1.0, 0.8338, 0.055], ["Si", 0.9988, 0.3329, 0.0548], ["C", 0.1667, 0.5, 0.0688], ["C", 0.3333, 0.8333, 0.0688], ["C", 0.1667, 1.0, 0.0688], ["C", 0.3333, 0.3333, 0.0688], ["C", 0.5, 0.6667, 0.0688], ["C", 0.5, 0.1667, 0.0688], ["C", 0.6667, 0.5, 0.0688], ["C", 0.8333, 0.8333, 0.0688], ["C", 0.6667, 1.0, 0.0688], ["C", 0.8333, 0.3333, 0.0688], ["C", 0.0, 0.6667, 0.0688], ["C", 0.0, 0.1667, 0.0688], ["Si", 0.1667, 0.5, 0.1103], ["Si", 0.3333, 0.8333, 0.1103], ["Si", 0.1667, 1.0, 0.1103], ["Si", 0.3333, 0.3333, 0.1103], ["Si", 0.5, 0.6667, 0.1103], ["Si", 0.5, 0.1667, 0.1103], ["Si", 0.6667, 0.5, 0.1103], ["Si", 0.8333, 0.8333, 0.1103], ["Si", 0.6667, 1.0, 0.1103], ["Si", 0.8333, 0.3333, 0.1103], ["Si", 0.0, 0.6667, 0.1103], ["Si", 0.0, 0.1667, 0.1103], ["C", 0.1667, 0.6667, 0.1241], ["C", 0.3333, 0.0, 0.1241], ["C", 0.1667, 0.1667, 0.1241], ["C", 0.3333, 0.5, 0.1241], ["C", 0.5, 0.8333, 0.1241], ["C", 0.5, 0.3333, 0.1241], ["C", 0.6667, 0.6667, 0.1241], ["C", 0.8333, 0.0, 0.1241], ["C", 0.6667, 0.1667, 0.1241], ["C", 0.8333, 0.5, 0.1241], ["C", 0.0, 0.8333, 0.1241], ["C", 0.0, 0.3333, 0.1241], ["Si", 0.1667, 0.6667, 0.1654], ["Si", 0.3333, 0.0, 0.1654], ["Si", 0.1667, 0.1667, 0.1654], ["Si", 0.3333, 0.5, 0.1654], ["Si", 0.5, 0.8333, 0.1654], ["Si", 0.5, 0.3333, 0.1654], ["Si", 0.6667, 0.6667, 0.1654], ["Si", 0.8333, 0.0, 0.1654], ["Si", 0.6667, 0.1667, 0.1654], ["Si", 0.8333, 0.5, 0.1654], ["Si", 0.0, 0.8333, 0.1654], ["Si", 0.0, 0.3333, 0.1654], ["C", 1.0, 0.5, 0.1791], ["C", 0.1667, 0.8333, 0.1791], ["C", 0.0, 0.0, 0.1791], ["C", 0.1667, 0.3333, 0.1791], ["C", 0.3333, 0.6667, 0.1791], ["C", 0.3333, 0.1667, 0.1791], ["C", 0.5, 0.5, 0.1791], ["C", 0.6667, 0.8333, 0.1791], ["C", 0.5, 1.0, 0.1791], ["C", 0.6667, 0.3333, 0.1791], ["C", 0.8333, 0.6667, 0.1791], ["C", 0.8333, 0.1667, 0.1791], ["Si", 1.0, 0.5, 0.2205], ["Si", 0.1667, 0.8333, 0.2205], ["Si", 0.0, 0.0, 0.2205], ["Si", 0.1667, 0.3333, 0.2205], ["Si", 0.3333, 0.6667, 0.2205], ["Si", 0.3333, 0.1667, 0.2205], ["Si", 0.5, 0.5, 0.2205], ["Si", 0.6667, 0.8333, 0.2205], ["Si", 0.5, 1.0, 0.2205], ["Si", 0.6667, 0.3333, 0.2205], ["Si", 0.8333, 0.6667, 0.2205], ["Si", 0.8333, 0.1667, 0.2205], ["C", 0.1667, 0.6667, 0.2343], ["C", 0.3333, 0.0, 0.2343], ["C", 0.1667, 0.1667, 0.2343], ["C", 0.3333, 0.5, 0.2343], ["C", 0.5, 0.8333, 0.2343], ["C", 0.5, 0.3333, 0.2343], ["C", 0.6667, 0.6667, 0.2343], ["C", 0.8333, 0.0, 0.2343], ["C", 0.6667, 0.1667, 0.2343], ["C", 0.8333, 0.5, 0.2343], ["C", 0.0, 0.8333, 0.2343], ["C", 0.0, 0.3333, 0.2343], ["H", 0.1667, 0.6667, 0.2578], ["H", 0.3333, 0.0, 0.2578], ["H", 0.1667, 0.1667, 0.2578], ["H", 0.3333, 0.5, 0.2578], ["H", 0.5, 0.8333, 0.2578], ["H", 0.5, 0.3333, 0.2578], ["H", 0.6667, 0.6667, 0.2578], ["H", 0.8333, 0.0, 0.2578], ["H", 0.6667, 0.1667, 0.2578], ["H", 0.8333, 0.5, 0.2578], ["H", 0.0, 0.8333, 0.2578], ["H", 0.0, 0.3333, 0.2578], ["O", 0.0062, 0.4923, 0.9634], ["Si", 0.9657, 0.0808, 0.7441], ["Y", 0.616, 0.7388, 0.7392], ["O", 0.1372, 0.3371, 0.9623], ["Y", 0.7894, 0.2657, 0.7359], ["O", 0.3127, 0.5345, 0.678], ["Si", 0.8289, 0.8299, 0.9506], ["N", 0.3244, 0.4789, 0.8055], ["O", 0.8182, 0.1676, 0.6354], ["O", 0.2855, 0.3077, 0.7606], ["O", 0.7242, 0.8077, 0.8631], ["O", 0.5638, 0.1977, 0.8241], ["O", 0.8255, 0.818, 0.9158], ["Si", 0.4336, 0.7083, 0.6717], ["Y", 0.341, 0.9978, 0.9342], ["O", 0.5656, 0.5545, 0.7756], ["O", 0.3396, 0.1562, 0.6359], ["O", 0.2356, 0.0581, 0.8945], ["Si", 0.5047, 0.3516, 0.9511], ["O", 0.5592, 0.8176, 0.7822], ["O", 0.4557, 0.0244, 0.8684], ["Y", 0.1633, 0.227, 0.8058], ["N", 0.3706, 0.9052, 0.8154], ["Si", 0.1558, 0.1232, 0.8742], ["O", 0.4246, 0.6648, 0.8551], ["N", 0.3856, 0.8159, 0.6884], ["O", 0.3544, 0.0614, 0.6917], ["O", 0.815, 0.6379, 0.6332], ["O", 0.033, 0.7148, 0.7105], ["Y", 0.2811, 0.6558, 0.8192], ["O", 0.1243, 0.5351, 0.7131], ["O", 0.8014, 0.3538, 0.8688], ["Si", 0.8707, 0.8537, 0.8814], ["O", 0.6585, 0.0146, 0.8403], ["O", 0.1927, 0.5211, 0.9194], ["O", 0.796, 0.6665, 0.8146], ["O", 0.7724, 0.9984, 0.68], ["Y", 0.558, 0.8625, 0.8838], ["O", 0.6995, 0.1383, 0.7828], ["Si", 0.753, 0.8448, 0.6688], ["O", 0.3415, 0.8121, 0.9117], ["N", 0.7703, 0.5025, 0.6851], ["Si", 0.6787, 0.2693, 0.7964], ["O", 0.6312, 0.3179, 0.7667], ["O", 0.9663, 0.7833, 0.8706], ["O", 0.6906, 0.8311, 0.6353], ["O", 0.7914, 0.9656, 0.7452], ["O", 0.8009, 0.1563, 0.9634], ["O", 0.5476, 0.0433, 0.7265], ["Si", 0.0637, 0.4104, 0.9417], ["O", 0.4744, 0.6718, 0.9155], ["Y", 0.1272, 0.0172, 0.6748], ["Y", 0.193, 0.365, 0.7199], ["Y", 0.5018, 0.2839, 0.6688], ["O", 0.4919, 0.9968, 0.9646], ["Y", 0.432, 0.9132, 0.7666], ["O", 0.8161, 0.4159, 0.8079], ["O", 0.7476, 0.0509, 0.9051], ["O", 0.1642, 0.8366, 0.6396], ["O", 0.5903, 0.0993, 0.6696], ["O", 0.6483, 0.3569, 0.9652], ["O", 0.1744, 0.858, 0.9636], ["O", 0.3338, 0.6759, 0.9642], ["Si", 0.3173, 0.4096, 0.656], ["O", 0.9821, 0.2448, 0.7463], ["O", 0.1908, 0.0891, 0.8408], ["O", 0.4887, 0.4828, 0.9655], ["Y", 0.7757, 0.5563, 0.7736], ["Si", 0.3871, 0.475, 0.7717], ["Y", 0.1444, 0.6612, 0.6711], ["Si", 0.8207, 0.5037, 0.6501], ["Y", 0.2075, 0.8914, 0.8551], ["O", 0.6249, 0.1913, 0.9207], ["O", 0.2081, 0.7325, 0.758], ["Si", 0.3366, 0.6768, 0.9292], ["O", 0.0686, 0.0985, 0.7167], ["N", 0.9761, 0.5073, 0.639], ["Si", 0.8552, 0.6703, 0.7014], ["O", 0.8298, 0.6887, 0.9644], ["O", 0.3649, 0.1944, 0.9638], ["O", 0.1899, 0.2884, 0.8768], ["O", 0.5579, 0.4615, 0.8594], ["O", 0.9303, 0.3048, 0.9197], ["N", 0.8818, 0.8166, 0.6819], ["O", 0.4883, 0.3567, 0.9163], ["Y", 0.897, 0.2098, 0.8685], ["O", 0.9599, 0.1877, 0.8251], ["O", 0.9774, 0.0324, 0.879], ["Y", 0.4012, 0.4786, 0.8882], ["Si", 0.7639, 0.1376, 0.669], ["Y", 0.5798, 0.2746, 0.8797], ["Si", 0.5129, 0.0281, 0.8344], ["Y", 0.8789, 0.5654, 0.8461], ["O", 0.6864, 0.8312, 0.9641], ["Y", 0.5777, 0.62, 0.8262], ["O", 0.971, 0.9767, 0.9634], ["O", 0.2928, 0.2919, 0.6818], ["O", 0.3722, 0.6989, 0.6369], ["Y", 0.7881, 0.0065, 0.7982], ["O", 0.0136, 0.0219, 0.6363], ["O", 0.1101, 0.6614, 0.8424], ["Si", 0.7593, 0.1692, 0.9294], ["O", 0.6807, 0.3515, 0.6344], ["O", 0.0074, 0.051, 0.7772], ["N", 0.4747, 0.4672, 0.6391], ["O", 0.173, 0.3494, 0.6356], ["Si", 0.0813, 0.6239, 0.7356], ["O", 0.7754, 0.6664, 0.7325], ["O", 0.9295, 0.5069, 0.7506], ["Si", 0.4626, 0.9952, 0.6947], ["O", 0.3798, 0.564, 0.7426], ["O", 0.8495, 0.265, 0.6914], ["O", 0.5881, 0.7281, 0.6844]]}, "structure_after_r2scan": {"lattice_angstrom": [[9.228, 5.328, 0.0], [-9.228, 5.328, 0.0], [0.0, 0.0, 45.672]], "sites_fractional": [["Si", 0.9977, 0.4998, 0.602], ["Si", 0.164, 0.8307, 0.6039], ["Si", 0.0048, 0.0039, 0.6016], ["Si", 0.1682, 0.3351, 0.5998], ["Si", 0.3406, 0.6695, 0.601], ["Si", 0.3356, 0.1661, 0.6008], ["Si", 0.498, 0.4942, 0.6023], ["Si", 0.6774, 0.833, 0.6001], ["Si", 0.5005, 0.9999, 0.593], ["Si", 0.6688, 0.3367, 0.5978], ["Si", 0.8321, 0.6633, 0.5984], ["Si", 0.8349, 0.1656, 0.6003], ["C", 0.1705, 0.6673, 0.5887], ["C", 0.3311, 0.9961, 0.587], ["C", 0.1706, 0.169, 0.5866], ["C", 0.3359, 0.5024, 0.5867], ["C", 0.5071, 0.835, 0.587], ["C", 0.5008, 0.3315, 0.586], ["C", 0.6646, 0.6631, 0.5862], ["C", 0.8371, 0.0017, 0.5864], ["C", 0.6681, 0.1673, 0.5862], ["C", 0.8355, 0.4991, 0.5844], ["C", 0.0015, 0.8338, 0.5875], ["C", 1.0, 0.3333, 0.5872], ["Si", 0.1666, 0.6661, 0.5462], ["Si", 0.3318, 0.9989, 0.5447], ["Si", 0.1674, 0.1674, 0.5454], ["Si", 0.3336, 0.5003, 0.5454], ["Si", 0.5011, 0.8329, 0.5444], ["Si", 0.4998, 0.3338, 0.545], ["Si", 0.6659, 0.6654, 0.5452], ["Si", 0.8349, 0.0003, 0.5452], ["Si", 0.6672, 0.1672, 0.544], ["Si", 0.8339, 0.5001, 0.5443], ["Si", 0.0005, 0.8334, 0.5458], ["Si", 0.0003, 0.3335, 0.5455], ["C", 0.1667, 0.5, 0.5312], ["C", 0.3333, 0.8333, 0.5312], ["C", 0.1667, 1.0, 0.5312], ["C", 0.3333, 0.3333, 0.5312], ["C", 0.5, 0.6667, 0.5312], ["C", 0.5, 0.1667, 0.5312], ["C", 0.6667, 0.5, 0.5312], ["C", 0.8333, 0.8333, 0.5312], ["C", 0.6667, 1.0, 0.5312], ["C", 0.8333, 0.3333, 0.5312], ["C", 0.0, 0.6667, 0.5312], ["C", 0.0, 0.1667, 0.5312], ["Si", 0.1667, 0.5, 0.4898], ["Si", 0.3333, 0.8333, 0.4898], ["Si", 0.1667, 1.0, 0.4898], ["Si", 0.3333, 0.3333, 0.4898], ["Si", 0.5, 0.6667, 0.4898], ["Si", 0.5, 0.1667, 0.4898], ["Si", 0.6667, 0.5, 0.4898], ["Si", 0.8333, 0.8333, 0.4898], ["Si", 0.6667, 1.0, 0.4898], ["Si", 0.8333, 0.3333, 0.4898], ["Si", 0.0, 0.6667, 0.4898], ["Si", 0.0, 0.1667, 0.4898], ["C", 0.1667, 0.6667, 0.476], ["C", 0.3333, 0.0, 0.476], ["C", 0.1667, 0.1667, 0.476], ["C", 0.3333, 0.5, 0.476], ["C", 0.5, 0.8333, 0.476], ["C", 0.5, 0.3333, 0.476], ["C", 0.6667, 0.6667, 0.476], ["C", 0.8333, 0.0, 0.476], ["C", 0.6667, 0.1667, 0.476], ["C", 0.8333, 0.5, 0.476], ["C", 0.0, 0.8333, 0.476], ["C", 0.0, 0.3333, 0.476], ["Si", 0.1667, 0.6667, 0.4346], ["Si", 0.3333, 0.0, 0.4346], ["Si", 0.1667, 0.1667, 0.4346], ["Si", 0.3333, 0.5, 0.4346], ["Si", 0.5, 0.8333, 0.4346], ["Si", 0.5, 0.3333, 0.4346], ["Si", 0.6667, 0.6667, 0.4346], ["Si", 0.8333, 0.0, 0.4346], ["Si", 0.6667, 0.1667, 0.4346], ["Si", 0.8333, 0.5, 0.4346], ["Si", 0.0, 0.8333, 0.4346], ["Si", 0.0, 0.3333, 0.4346], ["C", 1.0, 0.5, 0.421], ["C", 0.1667, 0.8333, 0.421], ["C", 0.0, 0.0, 0.421], ["C", 0.1667, 0.3333, 0.421], ["C", 0.3333, 0.6667, 0.421], ["C", 0.3333, 0.1667, 0.421], ["C", 0.5, 0.5, 0.421], ["C", 0.6667, 0.8333, 0.421], ["C", 0.5, 1.0, 0.421], ["C", 0.6667, 0.3333, 0.421], ["C", 0.8333, 0.6667, 0.421], ["C", 0.8333, 0.1667, 0.421], ["Si", 1.0, 0.5, 0.3795], ["Si", 0.1667, 0.8333, 0.3795], ["Si", 0.0, 0.0, 0.3795], ["Si", 0.1667, 0.3333, 0.3795], ["Si", 0.3333, 0.6667, 0.3795], ["Si", 0.3333, 0.1667, 0.3795], ["Si", 0.5, 0.5, 0.3795], ["Si", 0.6667, 0.8333, 0.3795], ["Si", 0.5, 1.0, 0.3795], ["Si", 0.6667, 0.3333, 0.3795], ["Si", 0.8333, 0.6667, 0.3795], ["Si", 0.8333, 0.1667, 0.3795], ["C", 0.1667, 0.6667, 0.3657], ["C", 0.3333, 0.0, 0.3657], ["C", 0.1667, 0.1667, 0.3657], ["C", 0.3333, 0.5, 0.3657], ["C", 0.5, 0.8333, 0.3657], ["C", 0.5, 0.3333, 0.3657], ["C", 0.6667, 0.6667, 0.3657], ["C", 0.8333, 0.0, 0.3657], ["C", 0.6667, 0.1667, 0.3657], ["C", 0.8333, 0.5, 0.3657], ["C", 0.0, 0.8333, 0.3657], ["C", 0.0, 0.3333, 0.3657], ["H", 0.1667, 0.6667, 0.3423], ["H", 0.3333, 0.0, 0.3423], ["H", 0.1667, 0.1667, 0.3423], ["H", 0.3333, 0.5, 0.3423], ["H", 0.5, 0.8333, 0.3423], ["H", 0.5, 0.3333, 0.3423], ["H", 0.6667, 0.6667, 0.3423], ["H", 0.8333, 0.0, 0.3423], ["H", 0.6667, 0.1667, 0.3423], ["H", 0.8333, 0.5, 0.3423], ["H", 0.0, 0.8333, 0.3423], ["H", 0.0, 0.3333, 0.3423], ["Si", 1.0, 0.4991, 0.9995], ["Si", 0.1654, 0.8364, 0.9988], ["Si", 0.9951, 0.9965, 0.9994], ["Si", 0.1593, 0.3324, 0.9988], ["Si", 0.3328, 0.6693, 0.9998], ["Si", 0.3356, 0.1682, 0.0008], ["Si", 0.496, 0.4988, 0.0014], ["Si", 0.6662, 0.832, 0.9999], ["Si", 0.4973, 0.9991, 0.9995], ["Si", 0.6635, 0.3361, 0.0008], ["Si", 0.8321, 0.6676, 0.0005], ["Si", 0.8238, 0.1629, 0.9994], ["C", 0.1652, 0.6677, 0.0128], ["C", 0.3318, 0.001, 0.014], ["C", 0.1645, 0.1665, 0.0113], ["C", 0.3281, 0.499, 0.0129], ["C", 0.5003, 0.8331, 0.0133], ["C", 0.4977, 0.3341, 0.0154], ["C", 0.6636, 0.6649, 0.0142], ["C", 0.8311, 0.0007, 0.0136], ["C", 0.663, 0.1682, 0.0136], ["C", 0.8341, 0.5011, 0.0128], ["C", 0.9986, 0.8336, 0.014], ["C", 0.9941, 0.33, 0.0133], ["Si", 0.1663, 0.667, 0.0546], ["Si", 0.3331, 0.0002, 0.055], ["Si", 0.166, 0.1663, 0.0544], ["Si", 0.332, 0.4997, 0.0548], ["Si", 0.5003, 0.8333, 0.0548], ["Si", 0.4996, 0.333, 0.0558], ["Si", 0.6661, 0.6664, 0.0553], ["Si", 0.8329, 0.0001, 0.0549], ["Si", 0.6659, 0.1669, 0.0549], ["Si", 0.8339, 0.5004, 0.0548], ["Si", 0.0, 0.8334, 0.055], ["Si", 0.9987, 0.3324, 0.0548], ["C", 0.1667, 0.5, 0.0688], ["C", 0.3333, 0.8333, 0.0688], ["C", 0.1667, 1.0, 0.0688], ["C", 0.3333, 0.3333, 0.0688], ["C", 0.5, 0.6667, 0.0688], ["C", 0.5, 0.1667, 0.0688], ["C", 0.6667, 0.5, 0.0688], ["C", 0.8333, 0.8333, 0.0688], ["C", 0.6667, 1.0, 0.0688], ["C", 0.8333, 0.3333, 0.0688], ["C", 0.0, 0.6667, 0.0688], ["C", 0.0, 0.1667, 0.0688], ["Si", 0.1667, 0.5, 0.1103], ["Si", 0.3333, 0.8333, 0.1103], ["Si", 0.1667, 1.0, 0.1103], ["Si", 0.3333, 0.3333, 0.1103], ["Si", 0.5, 0.6667, 0.1103], ["Si", 0.5, 0.1667, 0.1103], ["Si", 0.6667, 0.5, 0.1103], ["Si", 0.8333, 0.8333, 0.1103], ["Si", 0.6667, 1.0, 0.1103], ["Si", 0.8333, 0.3333, 0.1103], ["Si", 0.0, 0.6667, 0.1103], ["Si", 0.0, 0.1667, 0.1103], ["C", 0.1667, 0.6667, 0.1241], ["C", 0.3333, 0.0, 0.1241], ["C", 0.1667, 0.1667, 0.1241], ["C", 0.3333, 0.5, 0.1241], ["C", 0.5, 0.8333, 0.1241], ["C", 0.5, 0.3333, 0.1241], ["C", 0.6667, 0.6667, 0.1241], ["C", 0.8333, 0.0, 0.1241], ["C", 0.6667, 0.1667, 0.1241], ["C", 0.8333, 0.5, 0.1241], ["C", 0.0, 0.8333, 0.1241], ["C", 0.0, 0.3333, 0.1241], ["Si", 0.1667, 0.6667, 0.1654], ["Si", 0.3333, 0.0, 0.1654], ["Si", 0.1667, 0.1667, 0.1654], ["Si", 0.3333, 0.5, 0.1654], ["Si", 0.5, 0.8333, 0.1654], ["Si", 0.5, 0.3333, 0.1654], ["Si", 0.6667, 0.6667, 0.1654], ["Si", 0.8333, 0.0, 0.1654], ["Si", 0.6667, 0.1667, 0.1654], ["Si", 0.8333, 0.5, 0.1654], ["Si", 0.0, 0.8333, 0.1654], ["Si", 0.0, 0.3333, 0.1654], ["C", 1.0, 0.5, 0.1791], ["C", 0.1667, 0.8333, 0.1791], ["C", 0.0, 0.0, 0.1791], ["C", 0.1667, 0.3333, 0.1791], ["C", 0.3333, 0.6667, 0.1791], ["C", 0.3333, 0.1667, 0.1791], ["C", 0.5, 0.5, 0.1791], ["C", 0.6667, 0.8333, 0.1791], ["C", 0.5, 1.0, 0.1791], ["C", 0.6667, 0.3333, 0.1791], ["C", 0.8333, 0.6667, 0.1791], ["C", 0.8333, 0.1667, 0.1791], ["Si", 1.0, 0.5, 0.2205], ["Si", 0.1667, 0.8333, 0.2205], ["Si", 0.0, 0.0, 0.2205], ["Si", 0.1667, 0.3333, 0.2205], ["Si", 0.3333, 0.6667, 0.2205], ["Si", 0.3333, 0.1667, 0.2205], ["Si", 0.5, 0.5, 0.2205], ["Si", 0.6667, 0.8333, 0.2205], ["Si", 0.5, 1.0, 0.2205], ["Si", 0.6667, 0.3333, 0.2205], ["Si", 0.8333, 0.6667, 0.2205], ["Si", 0.8333, 0.1667, 0.2205], ["C", 0.1667, 0.6667, 0.2343], ["C", 0.3333, 0.0, 0.2343], ["C", 0.1667, 0.1667, 0.2343], ["C", 0.3333, 0.5, 0.2343], ["C", 0.5, 0.8333, 0.2343], ["C", 0.5, 0.3333, 0.2343], ["C", 0.6667, 0.6667, 0.2343], ["C", 0.8333, 0.0, 0.2343], ["C", 0.6667, 0.1667, 0.2343], ["C", 0.8333, 0.5, 0.2343], ["C", 0.0, 0.8333, 0.2343], ["C", 0.0, 0.3333, 0.2343], ["H", 0.1667, 0.6667, 0.2578], ["H", 0.3333, 0.0, 0.2578], ["H", 0.1667, 0.1667, 0.2578], ["H", 0.3333, 0.5, 0.2578], ["H", 0.5, 0.8333, 0.2578], ["H", 0.5, 0.3333, 0.2578], ["H", 0.6667, 0.6667, 0.2578], ["H", 0.8333, 0.0, 0.2578], ["H", 0.6667, 0.1667, 0.2578], ["H", 0.8333, 0.5, 0.2578], ["H", 0.0, 0.8333, 0.2578], ["H", 0.0, 0.3333, 0.2578], ["O", 0.0061, 0.4872, 0.9633], ["Si", 0.9693, 0.071, 0.744], ["Y", 0.6192, 0.7302, 0.739], ["O", 0.1381, 0.333, 0.9626], ["Y", 0.7938, 0.2559, 0.7364], ["O", 0.317, 0.5324, 0.6782], ["Si", 0.8302, 0.8256, 0.9507], ["N", 0.3291, 0.4676, 0.8055], ["O", 0.8202, 0.1654, 0.6355], ["O", 0.2908, 0.2986, 0.7603], ["O", 0.728, 0.7957, 0.8633], ["O", 0.5727, 0.1903, 0.8245], ["O", 0.8281, 0.8102, 0.916], ["Si", 0.437, 0.7057, 0.6716], ["Y", 0.3392, 0.9898, 0.9347], ["O", 0.5706, 0.5451, 0.7756], ["O", 0.3401, 0.152, 0.6359], ["O", 0.2409, 0.051, 0.8943], ["Si", 0.5043, 0.3467, 0.9512], ["O", 0.5606, 0.8077, 0.7817], ["O", 0.4631, 0.0163, 0.8685], ["Y", 0.1669, 0.2154, 0.8054], ["N", 0.3768, 0.8977, 0.8154], ["Si", 0.1588, 0.1131, 0.8739], ["O", 0.4306, 0.6555, 0.8551], ["N", 0.3894, 0.8126, 0.6886], ["O", 0.3582, 0.0581, 0.6917], ["O", 0.8136, 0.6343, 0.6332], ["O", 0.0351, 0.7071, 0.7098], ["Y", 0.2899, 0.6476, 0.8188], ["O", 0.1283, 0.5283, 0.7128], ["O", 0.8056, 0.3432, 0.8688], ["Si", 0.8748, 0.843, 0.8817], ["O", 0.6637, 0.004, 0.8404], ["O", 0.1932, 0.516, 0.9196], ["O", 0.8011, 0.6535, 0.8152], ["O", 0.7762, 0.9948, 0.68], ["Y", 0.5621, 0.8528, 0.8837], ["O", 0.7057, 0.1293, 0.7832], ["Si", 0.7557, 0.8411, 0.6687], ["O", 0.3451, 0.8065, 0.9117], ["N", 0.7701, 0.4977, 0.6848], ["Si", 0.6873, 0.2613, 0.7969], ["O", 0.6372, 0.3099, 0.7675], ["O", 0.9709, 0.7723, 0.8712], ["O", 0.6908, 0.8284, 0.6354], ["O", 0.7944, 0.9578, 0.7452], ["O", 0.8024, 0.1513, 0.9636], ["O", 0.5512, 0.0399, 0.7266], ["Si", 0.0649, 0.4054, 0.942], ["O", 0.4747, 0.6623, 0.9154], ["Y", 0.1296, 0.0105, 0.674], ["Y", 0.1965, 0.3577, 0.7201], ["Y", 0.5034, 0.2801, 0.6687], ["O", 0.4922, 0.9937, 0.9647], ["Y", 0.4338, 0.9049, 0.7664], ["O", 0.8265, 0.4071, 0.808], ["O", 0.7507, 0.0422, 0.9055], ["O", 0.1652, 0.8337, 0.6397], ["O", 0.5931, 0.0944, 0.6694], ["O", 0.6481, 0.3534, 0.9653], ["O", 0.1731, 0.853, 0.9638], ["O", 0.3357, 0.6721, 0.9642], ["Si", 0.3192, 0.4076, 0.656], ["O", 0.9871, 0.2358, 0.7469], ["O", 0.1917, 0.0765, 0.8406], ["O", 0.4877, 0.4777, 0.9655], ["Y", 0.7811, 0.5476, 0.7737], ["Si", 0.3921, 0.4652, 0.7718], ["Y", 0.1468, 0.6539, 0.6705], ["Si", 0.8205, 0.5004, 0.6499], ["Y", 0.215, 0.8824, 0.8553], ["O", 0.6309, 0.187, 0.9207], ["O", 0.2105, 0.7274, 0.7572], ["Si", 0.3386, 0.6704, 0.9292], ["O", 0.072, 0.0908, 0.7165], ["N", 0.976, 0.5056, 0.6388], ["Si", 0.8575, 0.6649, 0.7012], ["O", 0.8306, 0.6847, 0.9648], ["O", 0.3645, 0.1899, 0.9639], ["O", 0.1925, 0.2783, 0.8765], ["O", 0.5573, 0.448, 0.8595], ["O", 0.9342, 0.2968, 0.9199], ["N", 0.8837, 0.8118, 0.6821], ["O", 0.4898, 0.3496, 0.9164], ["Y", 0.8999, 0.198, 0.8684], ["O", 0.9635, 0.1736, 0.8252], ["O", 0.9807, 0.0217, 0.8791], ["Y", 0.4025, 0.4689, 0.888], ["Si", 0.7668, 0.1337, 0.669], ["Y", 0.5838, 0.2657, 0.8799], ["Si", 0.5196, 0.0199, 0.8344], ["Y", 0.888, 0.5552, 0.8463], ["O", 0.6878, 0.8277, 0.964], ["Y", 0.5826, 0.6076, 0.8266], ["O", 0.9714, 0.9731, 0.9634], ["O", 0.2947, 0.2889, 0.6815], ["O", 0.3703, 0.6945, 0.637], ["Y", 0.7919, 0.995, 0.7982], ["O", 0.012, 0.0173, 0.6364], ["O", 0.119, 0.6529, 0.8425], ["Si", 0.7634, 0.1625, 0.9295], ["O", 0.6808, 0.3486, 0.6343], ["O", 0.0109, 0.0385, 0.7769], ["N", 0.4758, 0.4649, 0.639], ["O", 0.1745, 0.3488, 0.6358], ["Si", 0.084, 0.6172, 0.7349], ["O", 0.7804, 0.6599, 0.7328], ["O", 0.9334, 0.4991, 0.7501], ["Si", 0.4662, 0.9918, 0.6947], ["O", 0.3843, 0.5551, 0.7428], ["O", 0.8522, 0.26, 0.6918], ["O", 0.591, 0.724, 0.6844]]}, "definitions": "The barrier for holes is the channel's valence edge less the insulator's, and that for electrons is the insulator's conduction edge less the channel's. By our own rule, the glass's valence edge passes over one filled level for every 20 anions, which in oxides usually puts it 0.2 to 0.7 eV under the highest, and with nitrogen can put it further. Its conduction edge passes over up to as many empty levels that are spread over fewer than ten atoms.", "run_times": ["r²SCAN and HSE06 on the channel's crystal (8 atoms): 8 s on 16 vCPUs (Intel Xeon).", "melt, quench and vibrations of the glass with PET-MAD, 6 runs (112 atoms): 2,660 to 3,033 s each on 4 vCPUs (AMD EPYC).", "r²SCAN relaxation of the glass in the DFT code, 6 runs (112 atoms): 192 to 630 s each on 16 vCPUs (AMD EPYC, Intel Xeon).", "levels of the glass in the DFT code, once with HSE06 and twice with dielectric-dependent PBE0, 6 runs (112 atoms): 183 to 418 s each on 16 vCPUs (AMD EPYC, Intel Xeon).", "melt and quench of the insulator on the channel with PET-MAD, 10 runs (281 atoms): 940 to 2,729 s each on 16 vCPUs (AMD EPYC, Intel Xeon).", "r²SCAN relaxation of the stack in the DFT code, 10 runs (377 atoms): 200 to 471 s each on 16 vCPUs (AMD EPYC, Intel Xeon)."]}